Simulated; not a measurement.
{"conductor": "Ru (hcp)", "grain_boundary": "asymmetric 86° boundary (8 -9 1 5)/(4 -3 -1 -15)", "guest": "C", "series": ["One C atom in each repeat of the asymmetric 86° boundary (8 -9 1 5)/(4 -3 -1 -15) of Ru (hcp)"], "method_of_the_energies": "Plane-wave PAW DFT in our DFT code, at 0 K, without vibrations or spin–orbit coupling. The periodic cell has 234 atoms, and two boundaries about 15 Å apart, which an inversion makes alike. r²SCAN relaxed its atoms (to 0.015 eV/Å, on a coarser mesh, and without the program's test for saddles) and its third vector. The energies are single points on a mesh of 20 k-points in the whole zone, in a single layer along the normal, with a Gaussian smearing of 0.15 eV extrapolated to none, and with the search for lower electronic states on. Those in PBEsol and RPBE are on r²SCAN's structures, scaled evenly to each method's own bulk volume. The plane waves fade out smoothly around 540 eV in r²SCAN, 510 eV in PBEsol and 510 eV in RPBE. The segregation energy is the cost of moving the guest to the boundary from the perfect crystal, so a negative one favours the boundary. In the perfect crystal the guest has the lowest of 3 forms that r²SCAN relaxed, in holes that a learned potential proposed or in an atom's place. That cell is fixed, and has 144 sites and 66 k-points. Any of the host's atoms that are gained or lost count at the bulk's energy. The clean boundary has the same cutoffs and k-points.", "method_of_the_resistance": "Landauer transmission at zero bias between two semi-infinite perfect crystals, from plane-wave PAW DFT in our DFT code, in r²SCAN, PBEsol and LAK (the meta-GGA of Lebeda, Aschebrock and Kümmel), all on one structure. The junction's potential comes from a slab of 350 atoms, with about 15 Å or more of each crystal, k-points that span 38 Å or more, a Gaussian smearing of 0.1 eV and no search for lower electronic states. Each crystal's potential comes from a bulk run of its own. The plane waves fade out smoothly around 540 eV in r²SCAN, 510 eV in PBEsol and 570 eV in LAK. The conductance per area, G, is averaged over the electrons' energies at 300 K, with the atoms at rest, and is summed over 52 inequivalent k-points in r²SCAN, on a fixed mesh of 10×10. With G₁ and G₂ the perfect crystals' ballistic conductances, the specific resistance is 1/G − (1/G₁ + 1/G₂)/2, a formula that takes the arriving electrons' directions to be randomised. 1 fΩ m² is 10⁻¹⁵ Ω m². The junction is one boundary of the periodic cell, cut midway to the next on each side, and not relaxed again. The program's second, refined self-consistent run was left out.", "structure_found_by": "The clean boundary is the lowest that r²SCAN relaxed after a search on learned potentials. The learned potential PET-MAD relaxed one C atom in each of 161 of the boundary's holes, which gave 84 unlike sites that lie within 4 Å of its plane and beside a disturbed atom. This series takes that potential's three lowest, and others spread evenly over its ranks. This one was number 17 from the lowest, and r²SCAN relaxed it, with no annealing. The guests repeat with the cell.", "tests": "For three lone O and C atoms at such boundaries in Ru and Cu, finer meshes at the boundary changed the segregation energy by at most 0.025 eV (2.5%). A finer sum over k-points, with 15 Å of each crystal in place of 11, changed the added resistance by at most 3% of itself. Thicker grains weren't tested with a guest. Without one, grains about 1.7 times as thick changed the resistance by 7% in MoSi2, by 4% in Cu and by under 2% in seven other conductors. On 15 ordered grain boundaries in 11 conductors, 25 Å of each crystal in the slab changed the resistance by at most 0.5%. As a second code, SIESTA with TBtrans repeated 21 of our smaller general boundaries and faults in PBEsol, on the same structures and by the same formula. Of those, 9 had guests, and all were drawn at random. Our DFT code's whole resistance differed from SIESTA's by a median 0.9%, and by at most 19%.", "lab_check": "We found no usable measurement of what a known amount of an impurity adds to a boundary's resistance. On elemental metals' clean boundaries this method missed its lab check, as in earlier studies, since real polycrystals resisted up to several times as much. These energies haven't been compared with measurements.", "geometry": {"chosen": "At random, from the boundaries with unlike planes on the two sides that fit a small periodic cell, are turned by over 15° and lie over 10° from a symmetric one. It stands for a general boundary, but isn't a draw from a real film's.", "lower grain": {"plane": "(8 -9 1 5)", "along_x": "[0 -1 1 -2]"}, "upper grain": {"plane": "(4 -3 -1 -15)", "along_x": "[-2 -5 7 0]"}, "disorientation_deg": 86, "that_smallest_equivalent_rotation's_axis_from_the_boundary's_normal_deg": 52, "largest_strain_of_either_grain_in_the_plane_percent": 0.14, "r²SCAN_lattice_constants_A": [2.704, 2.704, 4.262]}, "guests_per_nm2": 0.97, "segregation_energy_eV": {"r²SCAN": -1.18, "PBEsol": -1.19, "RPBE": -1.04}, "resistance": {"r²SCAN": {"specific_resistance_fOhm_m2": 0.798, "conductance_per_fOhm_m2": 0.7106, "perfect_crystal's_ballistic_conductance_per_fOhm_m2": {"lower grain": 1.53, "upper grain": 1.76}, "percent_of_channels_reflected": {"lower grain": 53.7, "upper grain": 59.7}, "percent_that_must_reflect_for_want_of_a_channel_at_the_same_wavevector_of_this_cell": {"lower grain": 0.0, "upper grain": 13.0}, "change_in_the_resistance_on_every_other_k_point_percent": 1.0}, "PBEsol": {"specific_resistance_fOhm_m2": 0.8, "conductance_per_fOhm_m2": 0.7077, "perfect_crystal's_ballistic_conductance_per_fOhm_m2": {"lower grain": 1.53, "upper grain": 1.75}, "percent_of_channels_reflected": {"lower grain": 53.7, "upper grain": 59.6}, "percent_that_must_reflect_for_want_of_a_channel_at_the_same_wavevector_of_this_cell": {"lower grain": 0.0, "upper grain": 13.0}, "change_in_the_resistance_on_every_other_k_point_percent": 0.9}, "LAK": {"specific_resistance_fOhm_m2": 0.803, "conductance_per_fOhm_m2": 0.7086, "perfect_crystal's_ballistic_conductance_per_fOhm_m2": {"lower grain": 1.54, "upper grain": 1.77}, "percent_of_channels_reflected": {"lower grain": 53.9, "upper grain": 59.9}, "percent_that_must_reflect_for_want_of_a_channel_at_the_same_wavevector_of_this_cell": {"lower grain": 0.0, "upper grain": 13.0}, "change_in_the_resistance_on_every_other_k_point_percent": 1.1}}, "its_range_across_methods_as_percent_of_their_mean": 0.7, "resistivity_that_one_such_boundary_across_a_line_every_10_nm_would_add_uOhm_cm": {"r²SCAN": 7.98, "PBEsol": 8.0, "LAK": 8.03}, "the_clean_boundary": {"r²SCAN_energy_J_m2": 2.27, "specific_resistance_fOhm_m2": {"r²SCAN": 0.814, "PBEsol": 0.816, "LAK": 0.822}}, "added_resistance": {"fOhm_m2": {"r²SCAN": -0.016, "PBEsol": -0.015, "LAK": -0.019}, "as_percent_of_the_clean": {"r²SCAN": -2.0, "PBEsol": -1.9, "LAK": -2.3}, "agreement": "Every method has the resistance fall.", "fOhm_m2_on_every_other_k_point": {"r²SCAN": -0.015, "PBEsol": -0.013, "LAK": -0.017}}, "the_boundary": {"about": "In r²SCAN, against the perfect crystal with as many atoms. An atom is disturbed if its dozen or so nearest neighbours lie, as a root mean square, over 0.26 Å from their places on either side. Those counts, the distances and the holes are of the host's atoms alone. A guest's neighbours reach to 1.25 times its shortest bond to another element, allowing for the atoms' sizes.", "guests": [{"height_over_the_boundary's_plane_A": -1.3, "neighbours_A": [["Ru", 1.98], ["Ru", 1.98], ["Ru", 1.99], ["Ru", 2.05], ["Ru", 2.08]], "Voronoi_volume_A3": 9.9, "Bader_charge_e": -0.79}], "the_guest_in_the_bulk": {"sort": "an added atom", "neighbours_A": [["Ru", 2.0], ["Ru", 2.0], ["Ru", 2.0], ["Ru", 2.0], ["Ru", 2.0], ["Ru", 2.0]], "Voronoi_volume_A3": 8.0, "Bader_charge_e": -0.9}, "farthest_that_a_host_atom_moved_A": 0.19, "with_the_guests": {"repeat's_area_A2": 103.6, "excess_volume_A3_per_A2": 0.38, "disturbed_atoms_per_nm2": 38.6, "thickness_of_their_layer_A": 6.8, "change_in_pairs_within_3.24_A_per_nm2": {"Ru–Ru": -20.3}, "shortest_distances_A": {"Ru–Ru": {"here": 2.38, "in_the_bulk": 2.64}}, "roomiest_hole's_distance_to_its_atoms_A": {"here": 2.18, "in_the_bulk": 1.89}}, "clean": {"repeat's_area_A2": 103.6, "excess_volume_A3_per_A2": 0.33, "disturbed_atoms_per_nm2": 38.6, "thickness_of_their_layer_A": 6.7, "change_in_pairs_within_3.24_A_per_nm2": {"Ru–Ru": -19.3}, "shortest_distances_A": {"Ru–Ru": {"here": 2.38, "in_the_bulk": 2.64}}, "roomiest_hole's_distance_to_its_atoms_A": {"here": 2.19, "in_the_bulk": 1.89}}}, "structure": {"repeat_in_the_plane_A": [[9.7382, 0.0, 0.0], [0.3638, 10.6345, 0.0]], "lower_crystal": {"fills_the_heights_below_A": -0.13, "vectors_A": [[9.7382, 0.0, 0.0], [0.3638, 10.6345, 0.0], [1.1266, -2.4437, 0.2608]], "atoms_A": [["Ru", 5.617, 1.09, -0.022], ["Ru", 4.123, 0.629, 2.108]]}, "atoms_between_A": [["Ru", 5.619, 1.089, -0.022], ["Ru", 4.483, 9.545, 0.022], ["Ru", 7.106, 9.278, 0.231], ["Ru", 5.614, 7.102, 0.284], ["Ru", 8.234, 6.835, 0.5], ["Ru", 6.734, 4.66, 0.545], ["Ru", 9.355, 4.392, 0.761], ["Ru", 7.858, 2.215, 0.802], ["Ru", 0.747, 1.951, 1.029], ["Ru", 9.352, 10.403, 1.06], ["Ru", 2.236, 10.134, 1.287], ["Ru", 0.742, 7.957, 1.316], ["Ru", 3.365, 7.699, 1.538], ["Ru", 1.873, 5.52, 1.585], ["Ru", 4.502, 5.253, 1.811], ["Ru", 3.003, 3.077, 1.853], ["Ru", 5.614, 2.808, 2.054], ["Ru", 4.121, 0.629, 2.114], ["Ru", 6.738, 0.364, 2.311], ["Ru", 5.619, 8.827, 2.369], ["Ru", 8.235, 8.548, 2.579], ["Ru", 6.744, 6.373, 2.633], ["Ru", 9.357, 6.106, 2.836], ["Ru", 7.876, 3.926, 2.908], ["Ru", 0.77, 3.679, 3.111], ["Ru", 8.993, 1.485, 3.15], ["Ru", 1.895, 1.227, 3.362], ["Ru", 0.752, 9.687, 3.438], ["Ru", 3.381, 9.412, 3.628], ["Ru", 1.872, 7.259, 3.672], ["Ru", 4.507, 6.984, 3.862], ["Ru", 2.99, 4.821, 3.944], ["Ru", 5.606, 4.52, 4.159], ["Ru", 4.112, 2.329, 4.206], ["Ru", 6.728, 2.073, 4.391], ["Ru", 5.575, 10.518, 4.498], ["Ru", 8.196, 10.277, 4.645], ["Ru", 6.728, 8.095, 4.755], ["Ru", 9.366, 7.818, 4.923], ["Ru", 7.876, 5.647, 4.983], ["Ru", 8.983, 3.249, 5.214], ["Ru", 0.754, 5.415, 5.216], ["Ru", 0.374, 0.767, 5.402], ["Ru", 1.87, 2.945, 5.447], ["Ru", 1.902, 8.982, 5.765], ["Ru", 3.001, 0.485, 5.779], ["Ru", 3.011, 6.536, 5.962], ["Ru", 4.512, 8.691, 6.079], ["Ru", 5.607, 6.258, 6.194], ["Ru", 4.155, 4.033, 6.29], ["Ru", 6.779, 3.74, 6.485], ["Ru", 7.844, 1.345, 6.601], ["Ru", 5.229, 1.591, 6.636], ["Ru", 9.314, 9.53, 6.858], ["Ru", 6.707, 9.842, 6.877], ["Ru", 7.862, 7.349, 7.087], ["Ru", 0.845, 7.166, 7.269], ["C", 1.247, 2.786, 7.328], ["Ru", 8.99, 4.996, 7.364], ["Ru", 1.878, 4.723, 7.534], ["Ru", 2.996, 2.063, 7.914], ["Ru", 0.203, 1.225, 7.959], ["Ru", 4.082, 5.777, 8.189], ["Ru", 4.007, 10.162, 8.193], ["Ru", 6.636, 5.409, 8.412], ["Ru", 1.416, 9.535, 8.549], ["Ru", 5.672, 8.067, 8.575], ["Ru", 5.2, 3.368, 8.612], ["Ru", 6.755, 1.014, 8.839], ["Ru", 7.997, 3.143, 8.892], ["Ru", 8.173, 9.064, 9.016], ["Ru", 0.788, 3.249, 9.306], ["Ru", 3.134, 7.85, 9.343], ["Ru", 0.438, 7.335, 9.704], ["Ru", 4.553, 1.368, 9.96], ["Ru", 7.689, 6.789, 10.037], ["Ru", 2.007, 0.838, 10.068], ["Ru", 9.114, 0.284, 10.346], ["Ru", 2.353, 5.432, 10.376], ["Ru", 5.031, 6.063, 10.393], ["Ru", 9.428, 5.005, 10.647], ["Ru", 6.826, 10.265, 10.796], ["Ru", 4.244, 9.637, 10.878], ["Ru", 6.837, 4.252, 10.914], ["Ru", 1.618, 9.135, 11.114], ["Ru", 4.239, 3.691, 11.209], ["Ru", 8.769, 8.597, 11.514], ["Ru", 1.709, 3.106, 11.544], ["Ru", 8.724, 2.546, 11.629], ["Ru", 6.119, 7.951, 11.719], ["Ru", 3.458, 7.332, 11.938], ["Ru", 6.14, 1.934, 11.981], ["Ru", 0.88, 6.725, 12.199], ["Ru", 3.475, 1.284, 12.249], ["Ru", 0.863, 0.731, 12.477], ["Ru", 7.967, 6.132, 12.503], ["Ru", 7.992, 0.162, 12.775], ["Ru", 5.355, 5.511, 12.817], ["Ru", 2.751, 4.944, 12.967], ["Ru", 5.694, 10.144, 13.072], ["Ru", 9.855, 4.343, 13.199], ["Ru", 3.105, 9.577, 13.278], ["Ru", 7.25, 3.744, 13.48], ["Ru", 0.505, 8.982, 13.59], ["Ru", 4.617, 3.15, 13.756], ["Ru", 7.606, 8.375, 13.833], ["Ru", 1.99, 2.553, 14.072], ["Ru", 4.979, 7.774, 14.084], ["Ru", 9.119, 1.986, 14.301], ["Ru", 2.363, 7.173, 14.33], ["Ru", 6.492, 1.377, 14.541], ["Ru", 9.488, 6.58, 14.563], ["Ru", 3.861, 0.782, 14.84], ["Ru", 6.864, 5.991, 14.868], ["Ru", 1.24, 0.191, 15.071], ["Ru", 4.23, 5.39, 15.149], ["Ru", 8.734, 10.225, 15.347], ["Ru", 1.616, 4.808, 15.36]], "upper_crystal": {"fills_the_heights_above_A": 15.492, "vectors_A": [[-9.7382, 0.0, 0.0], [-0.3638, -10.6345, 0.0], [-2.6212, -0.5951, 0.2604]], "atoms_A": [["Ru", 1.618, 4.806, 15.384], ["Ru", 1.995, 2.564, 14.038]]}}, "run_times": ["relaxations of the guest in the boundary's holes, on the learned potential PET-MAD (234 atoms): 851 s on 32 vCPUs (AMD EPYC).", "r²SCAN relaxation of the boundary with its guest, in our DFT code (234 atoms): 22 s on one H200.", "r²SCAN single points of the grains' perfect crystals, in our DFT code, 2 runs (2 atoms): 8 to 21 s each on one H200.", "r²SCAN relaxation of the clean boundary, in our DFT code (232 atoms): 12 s on one H200.", "relaxations of the guest in the perfect crystal's holes, on the learned potential PET-MAD (145 atoms): 63 s on 16 vCPUs (Intel Xeon).", "r²SCAN relaxation of the guest in the perfect crystal, in our DFT code, 3 runs (144 to 145 atoms): 190 to 307 s each on 16 vCPUs (AMD EPYC).", "r²SCAN single point of the perfect supercell, in our DFT code (144 atoms): 56 s on 16 vCPUs (AMD EPYC).", "r²SCAN single point of the guest in the perfect crystal, in our DFT code (145 atoms): 96 s on one H200.", "r²SCAN single point of the perfect supercell, in our DFT code (144 atoms): 72 s on one H200.", "PBEsol relaxation of the bulk, in our DFT code (2 atoms): 8 s on 16 vCPUs (AMD EPYC).", "PBEsol single point of the guest in the perfect crystal, in our DFT code (145 atoms): 54 s on one H200.", "PBEsol single point of the perfect supercell, in our DFT code (144 atoms): 40 s on one H200.", "RPBE relaxation of the bulk, in our DFT code (2 atoms): 9 s on 16 vCPUs (AMD EPYC).", "RPBE single point of the guest in the perfect crystal, in our DFT code (145 atoms): 67 s on one H200.", "RPBE single point of the perfect supercell, in our DFT code (144 atoms): 44 s on one H200.", "r²SCAN single point of the bicrystal with its guests, in our DFT code (234 atoms): 176 s on one H200.", "PBEsol single point of the bicrystal with its guests, in our DFT code (234 atoms): 93 s on one H200.", "PBEsol single points of the grains' perfect crystals, in our DFT code (2 atoms): 9 s on one H200.", "RPBE single point of the bicrystal with its guests, in our DFT code (234 atoms): 60 s on one H200.", "RPBE single points of the grains' perfect crystals, in our DFT code (2 atoms): 10 s on one H200.", "r²SCAN single point of the bicrystal, in our DFT code (232 atoms): 176 s on one H200.", "PBEsol single point of the bicrystal, in our DFT code (232 atoms): 81 s on one H200.", "RPBE single point of the bicrystal, in our DFT code (232 atoms): 50 s on one H200.", "r²SCAN transmission in our DFT code, 2 runs (349 to 350 atoms): 325 to 358 s each on one H200.", "PBEsol transmission in our DFT code, 2 runs (349 to 350 atoms): 302 to 307 s each on one H200.", "LAK transmission in our DFT code, 2 runs (349 to 350 atoms): 375 to 404 s each on one H200.", "r²SCAN relaxation of the boundary with its guests taken out again, in our DFT code (232 atoms): 22 s on one H200."]}